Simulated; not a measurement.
{"formula": "CdSiAsP", "space_group": "Cc", "property": "point defect", "of": {"defect": "P vacancy"}, "method": {"name": "HSE06 supercell at one k-point, with the atoms held where r²SCAN left them after a search in PBEsol, and corrected for its size", "program": "VASP 6.6.1, with our DFT code for the band gap and the permittivities, and pydefect 0.10.1 for the correction", "known_error": "Seven anion vacancies' levels were 0.5 eV from measured ones on average."}, "notes": ["Charges from +3 to −3 were calculated, in a supercell of 48 atoms whose images lie 10.6 Å apart. There, at one mean-value k-point, away from Γ, VASP relaxed 21 defect structures with PBEsol, and then, with r²SCAN, the best at each charge that the defect held. A relaxation stops, often at its first step in the second functional, once it is predicted to gain under 4 meV more in the first or 8 meV in the second, and that gain is counted. One that runs out of steps may have up to 50 meV left. The size correction (after Kumagai and Oba) uses a static permittivity of 12.5 to 13.2 by axis.", "Only the nearest neighbours are listed, so longer bonds may be left out.", "The remaining notes are on the crystal's structure and ground state.", "The gap in r²SCAN is typically 20 to 30% too narrow, by our tests."], "caution": "Some of these results are doubtful; see the notes after them.", "structure": {"cell": {"a": 8.217, "b": 8.213, "c": 6.694, "beta": 127.05}, "sites": [["Cd", "4a", 0, 0.1332, 0], ["Si", "4a", 0.0128, 0.38, 0.5], ["As", "4a", 0.1545, 0.1443, 0.7493], ["P", "4a", 0.1121, 0.3991, 0.251]], "relaxed_in": "r²SCAN", "starting_structure": "a calculated one from the Open Quantum Materials Database"}, "values": {"host_band_gap_eV": 1.82, "stable_charges": [3, 1, 0, -1], "further_charges_may_be_stable": true, "transition_levels": [{"charges": "+3/+1", "above_valence_band_eV": 0.2, "below_conduction_band_eV": 1.62}, {"charges": "+1/0", "above_valence_band_eV": 0.6, "below_conduction_band_eV": 1.22}, {"charges": "0/-1", "above_valence_band_eV": 0.61, "below_conduction_band_eV": 1.21}]}, "ground_state": {"method": "r²SCAN", "program": "our DFT code", "energy_above_hull_meV_per_atom": 3, "magnetic_order": "none"}, "notes_on_the_results": {"notes": ["VASP then ran HSE06 on seven of the defect's structures and on the perfect cell, with the atoms held. Those are the states that were stable in r²SCAN or might become so, and the hybrid hasn't tested any other charge. The valence-band top is the perfect cell's highest level, moved by r²SCAN's step from its k-point to the true top, and the gap of 1.8 eV is HSE06's by our DFT code.", "As the Fermi level rises through the gap, the defect's charge goes from +3 to +1, then 0, then −1. (+3/+1) lies 0.20 eV above the valence-band top and 1.62 eV below the conduction-band bottom. It takes more than one electron at once, but there the charge +2 lies 0.02 eV higher, so near that a negative U isn't shown. (+1/0) lies 0.60 eV above the valence-band top and 1.22 eV below the conduction-band bottom. (0/−1) lies 0.61 eV above the valence-band top and 1.21 eV below the conduction-band bottom.", "Counting from the valence-band top, the study from r²SCAN's energies, in the same gap, has (+3/+1) at 0.13 eV; (+1/0) at 0.54 eV; (0/−1) at 0.63 eV; (−1/−2) at 1.77 eV.", "At a charge of +3, its 2 nearest Si (at first 2.26 Å away) move about 0.65 Å outwards, and its 2 nearest Cd (at first 2.57 Å away) move about 0.4 Å outwards. At a charge of +1, its 2 nearest Si (at first 2.26 Å away) move by up to 0.5 Å outwards and 0.2 Å inwards, and its 2 nearest Cd (at first 2.57 Å away) move by up to 0.3 Å outwards and 0.8 Å inwards. At a charge of 0, with one unpaired electron and 41% of the atoms' spin on two Si, one Cd atom nearby moves 1.3 Å towards the site, and then has 2 Si at 2.82 to 2.89 Å, 1 P at 2.85 Å, 2 As at 2.89 to 3.43 Å and 2 Cd at 3.56 to 3.72 Å. At a charge of −1, one Cd atom nearby moves 1.4 Å towards the site, and then has 2 Si at 2.68 to 2.77 Å, 1 As at 2.97 Å, 1 P at 2.98 Å and 1 Cd at 3.41 Å.", "That near the valence-band top, and at so high a charge, (+3/+1) may not lie in the gap at all, given the error of the correction for the cell's size.", "The charge 0 is stable by only 0.01 eV, which is within this method's error, so it may not be stable at all."]}, "run_times": {"this_property": ["Our DFT code, r²SCAN single point (8 atoms, 60 k-points): 10 s on 4 vCPUs (AMD EPYC).", "Our DFT code, HSE06 single point with band energies (8 atoms, 80 k-points, bands at 4 k-points): 86 s on 16 vCPUs (AMD EPYC).", "Our DFT code, r²SCAN single point with band energies (8 atoms, 5×5×5 k-mesh, bands at 4 k-points): 13 s on 4 vCPUs (AMD EPYC).", "Our DFT code, r²SCAN DFPT Γ-point phonons, permittivity and Born charges with their ground state (8 atoms, 128 k-points, further k-points of its own for the field's response): 90 s on 16 vCPUs (AMD EPYC).", "pydefect, finite-size charge corrections, 30 runs: 2 to 3 s each on 4 vCPUs (AMD EPYC), summing to 69 s.", "Its runs, timed or not, include those on the perfect crystal, and the semilocal search for the defect's structures."]}}